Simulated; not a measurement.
{"formula": "Ni2CuAu", "space_group": "I-4m2", "property": "relaxed structure and formation energy", "method": {"name": "r²SCAN", "program": "our DFT code", "known_error": "On magnetic metals in our tests, it missed measured formation enthalpies by 0.08 eV per atom and volumes by 2% on average. Its competing phases and elements may have used any of our builds. Put on one zero, their energies agreed within 0.13 meV per atom in nine of ten, but about one magnetic run in fifty ended in another state."}, "notes": ["A learned potential took the relaxation's first steps, and DFT finished it. No distortion of lower symmetry was looked for, except any that an order of spins or orbitals brings, so the crystal may be unstable against one.", "The values with spin–orbit coupling rest on a further run, with no atom moved and the spins started along c. All the others leave it out. In our tests on six compounds, our DFT code and VASP differed by 0.01 eV per atom on average in the coupling's effect on the formation energy.", "The hull is built from a list of measured and predicted phases of these elements, in the same method. Most of those were relaxed by a learned potential and then loosely by DFT, which in a few left the potential's cell as it was.", "In our tests the cohesive energies of 22 transition metals missed by 0.4 eV per atom on average, and a compound carries its elements' errors in proportion.", "The states at the Fermi level are averaged over about 0.1 eV.", "A label such as Ni1 counts that element's sites, in the structure's order.", "The formation energy is relative to ferromagnetic fcc Ni, fcc Cu and fcc Au.", "Our list of phases has no other structure of this formula, so none was compared.", "r²SCAN can give a metal moments that are too large, or that the real one lacks, and can choose the wrong order."], "values": {"formation_energy_eV_per_atom": 0.08, "energy_above_hull_meV_per_atom": 107, "cohesive_energy_eV_per_atom": 4.08, "band_gap_eV": 0.0, "states_at_fermi_level_per_eV_per_atom": 1.12, "unenhanced_sommerfeld_coefficient_mJ_per_K2_per_mol_of_atoms": 2.65, "density_g_per_cm3": 12.53, "volume_Å3_per_atom": 12.52, "magnetic_order": "ferromagnetic", "kind_of_order_is_decided_in_this_method": true, "net_moment_μB_per_formula_unit": 1.26, "formation_energy_with_spin_orbit_eV_per_atom": 0.061, "band_gap_with_spin_orbit_eV": 0.0, "states_at_fermi_level_with_spin_orbit_per_eV_per_atom": 1.07, "dimensions_of_bonding": 3, "is_polar": false, "nearest_neighbours_Å": {"Ni–Au": 2.6, "Ni–Cu": 2.6, "Ni–Ni": 2.6}, "neighbours": {"Ni1": "4 Ni at 2.60 Å, 4 Au at 2.60 Å and 4 Cu at 2.62 Å [cuboctahedron]", "Ni2": "4 Ni at 2.60 Å, 4 Cu at 2.60 Å and 4 Au at 2.62 Å [cuboctahedron]", "Cu": "8 Ni (4 at 2.60 and 4 at 2.62 Å) and 4 Au at 2.60 Å [cuboctahedron]", "Au": "8 Ni (4 at 2.60 and 4 at 2.62 Å) and 4 Cu at 2.60 Å [cuboctahedron]"}, "shortest_distances_of_other_pairs_Å": {"Cu–Cu": 3.7, "Au–Au": 3.7}, "lowest_mixture_of_other_formulas": [{"formula": "CuAu", "space_group": "P4/mmm", "share_of_atoms": 0.5, "formation_energy_eV_per_atom": -0.055, "structure_is_from": "the Materials Project"}, {"formula": "Ni", "share_of_atoms": 0.5}], "energy_above_that_mixture_meV_per_atom": 107}, "structure": {"cell": {"a": 3.702, "c": 7.308}, "sites": [["Ni", "2a", 0, 0, 0], ["Ni", "2c", 0, 0.5, 0.25], ["Cu", "2b", 0, 0, 0.5], ["Au", "2d", 0, 0.5, 0.75]], "relaxed_in": "r²SCAN", "before_relaxation": {"source": "a calculated one from the Alexandria database", "space_group": "I-4m2", "cell": {"a": 3.743, "c": 7.396}, "sites": [["Ni", "2a", 0, 0, 0], ["Ni", "2c", 0, 0.5, 0.25], ["Cu", "2b", 0, 0, 0.5], ["Au", "2d", 0, 0.5, 0.75]]}}, "run_times": {"relaxation_and_ground_state": ["The learned potential PET-OMat, first guess at the structure, which DFT may not use (4 atoms): 9 s on 4 vCPUs (AMD EPYC).", "Our DFT code, r²SCAN single point, 6 runs: from 7 s (4 atoms, 200 k-points, spin-polarised) to 36 s (8 atoms, 432 k-points, spin-polarised, light settings) on 4 vCPUs (AMD EPYC), summing to 89 s.", "Our DFT code, r²SCAN single point, 10 runs (spin-polarised): from 18 s (8 atoms, 512 k-points, light settings) to 74 s (16 atoms, 1,200 k-points) on 16 vCPUs (AMD EPYC), summing to 6.0 min.", "Our DFT code, r²SCAN relaxation (4 atoms, 800 k-points, spin-polarised, 6 steps): 22 s on 4 vCPUs (AMD EPYC).", "Our DFT code, r²SCAN relaxation, 5 runs (spin-polarised): from 21 s (8 atoms, 400 k-points, 5 steps) to 40 s (16 atoms, 192 k-points, 6 steps) on 16 vCPUs (AMD EPYC), summing to 2.3 min.", "Our DFT code, r²SCAN single point (4 atoms, 864 k-points, spin-polarised, light settings): 50 s on 4 vCPUs (AMD EPYC).", "Our DFT code, r²SCAN single point with band energies (4 atoms, 4,800 k-points, bands at 336 k-points, spin-polarised): 20 s on 16 vCPUs (AMD EPYC).", "Our DFT code, r²SCAN single point with density of states (4 atoms, 3,456 k-points, spin-polarised): 19 s on 16 vCPUs (AMD EPYC).", "Our DFT code, r²SCAN+SOC single point with density of states (4 atoms, 3,456 k-points): 43 s on 16 vCPUs (AMD EPYC).", "Together these used 2.8 vCPU-hours."]}}